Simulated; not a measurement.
{"material": "GaN with Sc on 41.7% of the cation sites, as a (0001) film at +3% biaxial strain", "wanted": "its permittivity, stiffness and piezoelectric constants", "series": ["GaN with n Sc on cation sites, in a cell of 48 formula units, as a film at +3% strain: the number n changes", "GaN with 20 Sc on cation sites, in a cell of 48 formula units, as a film: the strain changes"], "method": "Plane-wave PAW DFT in our DFT code, at 0 K, in a neutral periodic cell of 48 formula units, Ga28Sc20N48, with a smooth cutoff centred at 570 eV (510 in HSE06). Structures were searched with the learned potential PET-MAD, and relaxed on the forces of r²SCAN+rVV10. The cations are in one fixed quasi-random arrangement. The film is a bulk cell with no surfaces, whose plane is held at this strain from the same composition's stress-free wurtzite phase (positive is tensile). Its height is free. Values in r²SCAN, PBEsol and LDA are each relaxed again in that functional, on its own lattice. Gaps are between the last filled and the first empty level on four k-points that include Γ, after a search for lower electronic states, and HSE06's are on the r²SCAN+rVV10 structures. Optical permittivities and Born charges are by perturbation theory, on k-points that our DFT code refines. The ions' harmonic response, the stiffness and the Berry phases are by finite differences on a shifted 2×2×2 k-mesh.", "definitions": "Permittivities are relative and at fixed strain, stiffnesses are at fixed field, and piezoelectric constants are the proper ones. All are those of one domain, with no part from moving walls, hopping defects or a change of phase. Axis 3 is c, from a cation to the anion that it bonds along c, and the tensors are averaged about it. d33f = e33/C33 and e31f = e31 − e33·C13/C33 are a clamped film's, kt² = e33²/(e33² + ε₀·ε33·C33), and the sound speed is the longitudinal one at open circuit. Stiffnesses are the slopes of the stress in the strained state, and C13 is that of σ3. The effective polar frequency is that at which one vibration with all the Born charges' strength would give the ions' part of the permittivity. The shifts are means along axis 3, for a field or a strain along it, and linearity is tested only there. Coordinations are Hoppe's effective ones.", "known_errors": ["Mean errors of r²SCAN+rVV10 against measurements at room temperature, with marks that were set beforehand: undoped wurtzites' stiffness, 5% on 15 values (mark 10%); undoped wurtzites' piezoelectric constants, 17% on 6 values (mark 20%); undoped wurtzites' static permittivity, 8% on 5 values (mark 15%); d33 in wurtzite alloys other than AlScN, 57% on 4 values (mark 30%), which misses; their gain in d33, 37% on 6 changes with doping (mark 50%); wurtzites' optical permittivity, 12% on 11 values (mark 10%) and 37% on 5 changes with doping (mark 50%), which misses.", "For GaN alone, the sizes were off by these amounts: static permittivity +0 to +1% (2 values); stiffness −2 to +5% (5 values); optical permittivity +1% (1 value).", "Most alloys' measured values are films' or resonators', and laboratories differ by up to about half, so that error may not all be the method's. Strained films, GaN's piezoelectric constants and hosts other than AlN, GaN and ZnO weren't checked against measurements.", "Against denser k-meshes, in three alloys, the semilocal permittivities, stiffnesses and e33 moved by 0.2% at most, and the shears' e by under 2%.", "In 8 polar cells VASP, along our DFT code's patterns of shifts, differed on average by 12.6% in the ions' part of ε33, 1.2% in e33 and 0.3% in C33.", "In 12 nitride alloys, the standard deviation between two or three quasi-random arrangements was 0 to 8% in e33, 1 to 12% in d33f and 0 to 5% in ε33."], "phases": {"wurtzite": {"static_permittivity_33": {"r²SCAN+rVV10": 17.65, "r²SCAN": 17.33, "PBEsol": 18.8, "LDA": 18.75}, "static_permittivity_11": {"r²SCAN+rVV10": 11.62, "r²SCAN": 11.73, "PBEsol": 12.29, "LDA": 11.95}, "optical_permittivity_33": {"r²SCAN+rVV10": 6.2, "r²SCAN": 6.17, "PBEsol": 6.82, "LDA": 6.73}, "optical_permittivity_11": {"r²SCAN+rVV10": 6.0, "r²SCAN": 5.98, "PBEsol": 6.52, "LDA": 6.46}, "e33_C_per_m2": {"r²SCAN+rVV10": 3.36, "r²SCAN": 3.19, "PBEsol": 3.42, "LDA": 3.63}, "e31_C_per_m2": {"r²SCAN+rVV10": -0.5, "r²SCAN": -0.43, "PBEsol": -0.49, "LDA": -0.57}, "e15_C_per_m2": {"r²SCAN+rVV10": -0.09, "r²SCAN": -0.06, "PBEsol": -0.09, "LDA": -0.12}, "d33f_pm_per_V": {"r²SCAN+rVV10": 24.22, "r²SCAN": 22.75, "PBEsol": 26.9, "LDA": 27.19}, "e31f_C_per_m2": {"r²SCAN+rVV10": -3.39, "r²SCAN": -3.07, "PBEsol": -3.59, "LDA": -3.97}, "thickness_coupling_kt2_percent": {"r²SCAN+rVV10": 34.2, "r²SCAN": 32.1, "PBEsol": 35.6, "LDA": 37.3}, "C33_GPa": {"r²SCAN+rVV10": 139, "r²SCAN": 140, "PBEsol": 127, "LDA": 134}, "C11_GPa": {"r²SCAN+rVV10": 255, "r²SCAN": 251, "PBEsol": 244, "LDA": 261}, "C12_GPa": {"r²SCAN+rVV10": 130, "r²SCAN": 123, "PBEsol": 125, "LDA": 139}, "C13_GPa": {"r²SCAN+rVV10": 120, "r²SCAN": 116, "PBEsol": 115, "LDA": 125}, "C44_GPa": {"r²SCAN+rVV10": 95, "r²SCAN": 94, "PBEsol": 88, "LDA": 93}, "sound_speed_along_c_km_per_s": {"r²SCAN+rVV10": 6.61, "r²SCAN": 6.57, "PBEsol": 6.39, "LDA": 6.54}, "gap_eV": {"r²SCAN+rVV10": 2.5, "r²SCAN": 2.53, "PBEsol": 2.07, "LDA": 2.22, "HSE06": 3.27}, "lattice_constants_A": {"r²SCAN+rVV10": [3.433, 4.954], "r²SCAN": [3.437, 4.986], "PBEsol": [3.431, 4.947], "LDA": [3.402, 4.88]}, "what_explains_them_in_r²SCAN+rVV10": {"c_over_a": 1.443, "mean_u": 0.4108, "least_and_most_buckling_of_a_column_A": [0.29, 0.54], "volume_per_cation_site_A3": 25.28, "density_g_per_cm3": 4.822, "by_element": {"Ga": {"coordination": 4.0, "bond_A": 1.983, "bader_charge_e": 1.63, "born_charge_11_33_e": [2.78, 2.9], "shift_against_N_pm_per_MV_per_cm": 0.39, "shift_against_N_pm_per_percent_of_strain": 1.41}, "Sc": {"coordination": 4.0, "bond_A": 2.107, "bader_charge_e": 1.9, "born_charge_11_33_e": [3.03, 3.45], "shift_against_N_pm_per_MV_per_cm": 0.65, "shift_against_N_pm_per_percent_of_strain": 2.72}, "N": {"coordination": 3.9, "bond_A": 2.026, "bader_charge_e": -1.74, "born_charge_11_33_e": [-2.89, -3.13]}}, "mean_stress_in_the_plane_GPa": 6.4, "effective_polar_frequency_11_33_per_cm": [509, 387], "ions'_part_of_the_permittivity_33": {"linear": 11.45, "between fields of ±1 MV/cm": 11.47}, "with_the_ions_clamped": {"e33_C_per_m2": -0.63, "C33_GPa": 310}, "ions'_part_of_e33_C_per_m2": {"linear": 3.99, "between strains of ±0.5%": 3.99}}}}, "changes": {"from": "GaN with Sc on 41.7% of the cation sites, as a (0001) film at 0% biaxial strain", "the wurtzite phase's static permittivity along c": {"r²SCAN+rVV10": 3.87, "r²SCAN": 3.55, "PBEsol": 4.24, "LDA": 4.49, "methods_agree_on_the_sign": "yes"}, "the wurtzite phase's e33, in C/m²": {"r²SCAN+rVV10": 1.37, "r²SCAN": 1.33, "PBEsol": 1.46, "LDA": 1.52, "methods_agree_on_the_sign": "yes"}, "the wurtzite phase's d33 with its plane clamped, in pm/V": {"r²SCAN+rVV10": 14.29, "r²SCAN": 13.67, "PBEsol": 16.63, "LDA": 16.38, "methods_agree_on_the_sign": "yes"}, "the wurtzite phase's thickness coupling kt², in %": {"r²SCAN+rVV10": 20.3, "r²SCAN": 20.0, "PBEsol": 22.1, "LDA": 22.0, "methods_agree_on_the_sign": "yes"}, "the wurtzite phase's C33, in GPa": {"r²SCAN+rVV10": -62, "r²SCAN": -65, "PBEsol": -64, "LDA": -62, "methods_agree_on_the_sign": "yes"}}, "r²SCAN+rVV10_structure_of_the_wurtzite_phase": {"cell_A": [[10.299, 0.0, 0.0], [0.0, 11.892, 0.0], [0.0, 0.0, 9.908]], "fractional_positions": {"Ga": "0.9987 0.0034 0.0033; 0.1684 0.2421 0.0029; 0.9938 0.0047 0.5053; 0.1521 0.2546 0.5059; 0.9951 0.1693 0.7583; 0.1608 0.4122 0.7586; 0.9940 0.6683 0.2564; 0.1575 0.9189 0.2568; 0.9922 0.4956 0.5100; 0.9981 0.6690 0.7496; 0.1616 0.9216 0.7517; 0.3353 0.1722 0.2633; 0.5008 0.4096 0.2640; 0.5122 0.2468 0.5110; 0.5003 0.7506 0.0077; 0.5104 0.9216 0.2562; 0.5018 0.9115 0.7515; 0.8341 0.2505 0.0046; 0.6745 0.0020 0.5103; 0.8334 0.2497 0.5075; 0.6756 0.1655 0.7591; 0.8314 0.4157 0.7574; 0.6602 0.4949 0.0038; 0.8357 0.9115 0.2566; 0.6806 0.5013 0.5049; 0.8314 0.7470 0.5078; 0.6710 0.6678 0.7604; 0.8408 0.9199 0.7508", "Sc": "0.0015 0.1609 0.2450; 0.1610 0.4130 0.2382; 0.9962 0.4992 0.9848; 0.1615 0.7579 0.9984; 0.1544 0.7539 0.4927; 0.3318 0.0009 0.0025; 0.4980 0.2524 0.9880; 0.3342 0.0012 0.4828; 0.3283 0.1647 0.7315; 0.5088 0.4187 0.7305; 0.3389 0.4974 0.9950; 0.3329 0.6698 0.2463; 0.3262 0.4941 0.4910; 0.5127 0.7522 0.4914; 0.3335 0.6711 0.7427; 0.6721 0.9955 0.9876; 0.6664 0.1634 0.2446; 0.8310 0.4178 0.2457; 0.8372 0.7535 0.9894; 0.6713 0.6645 0.2361", "N": "0.9962 0.9898 0.1992; 0.1764 0.2395 0.2005; 0.9940 0.1669 0.4551; 0.1478 0.4128 0.4501; 0.9992 0.0064 0.7011; 0.1489 0.2548 0.7020; 0.9984 0.1683 0.9578; 0.1670 0.4039 0.9616; 0.9965 0.5125 0.1936; 0.1573 0.7557 0.2168; 0.9860 0.6575 0.4568; 0.1511 0.9267 0.4517; 0.9978 0.4996 0.7134; 0.1564 0.7573 0.7081; 0.0021 0.6676 0.9441; 0.1571 0.9284 0.9493; 0.3356 0.0027 0.2230; 0.4914 0.2515 0.2044; 0.3327 0.1815 0.4689; 0.5146 0.4119 0.4700; 0.3341 0.9878 0.7002; 0.5140 0.2417 0.7117; 0.3254 0.1673 0.9414; 0.5075 0.4206 0.9392; 0.3410 0.4939 0.2187; 0.5020 0.7615 0.2119; 0.3324 0.6694 0.4633; 0.5173 0.9259 0.4531; 0.3206 0.4954 0.7084; 0.5152 0.7502 0.7020; 0.3378 0.6719 0.9642; 0.4989 0.9063 0.9489; 0.6741 0.9904 0.1983; 0.8353 0.2496 0.1998; 0.6722 0.1648 0.4577; 0.8346 0.4118 0.4578; 0.6714 0.9999 0.7114; 0.8331 0.2510 0.7063; 0.6759 0.1691 0.9594; 0.8208 0.4114 0.9559; 0.6522 0.4906 0.2005; 0.8429 0.7544 0.1989; 0.6805 0.6596 0.4468; 0.8341 0.9149 0.4564; 0.6841 0.5098 0.7018; 0.8335 0.7530 0.7090; 0.6598 0.6609 0.9635; 0.8478 0.9229 0.9443"}}, "run_times": ["one phase's search with PET-MAD, and its r²SCAN+rVV10 relaxations in our DFT code, 2 runs (96 atoms): 163 to 249 s each on 4 vCPUs (AMD EPYC).", "one phase's r²SCAN+rVV10 relaxations in our DFT code as a clamped film, with starts and steps from PET-MAD (96 atoms): 177 s on 8 vCPUs (AMD EPYC).", "r²SCAN+rVV10 relaxations and responses to fields and strains, for 1 phase, in our DFT code (96 atoms): 124 s on one H200.", "the phases relaxed again in r²SCAN, in our DFT code, with steps from PET-MAD (96 atoms): 163 s on 8 vCPUs (AMD EPYC).", "r²SCAN relaxations and responses to fields and strains, for 1 phase, in our DFT code (96 atoms): 83 s on one H200.", "the phases relaxed again in PBEsol, in our DFT code, with steps from PET-MAD (96 atoms): 83 s on 8 vCPUs (AMD EPYC).", "PBEsol relaxations and responses to fields and strains, for 1 phase, in our DFT code (96 atoms): 69 s on one H200.", "the phases relaxed again in LDA, in our DFT code, with steps from PET-MAD (96 atoms): 80 s on 8 vCPUs (AMD EPYC).", "LDA relaxations and responses to fields and strains, for 1 phase, in our DFT code (96 atoms): 64 s on one H200.", "HSE06 single points in our DFT code, with a search for lower electronic states (96 atoms): 15 s on one H200."]}